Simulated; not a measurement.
{"series": "A free film of a compound in the phase cubic (Fm-3m) with (110) faces, 8 layers of cations thick, at its crystal's own lattice, bare", "what_changes": "the compound", "about": "These values are gathered from the members' own records, and the series may have further members that aren't given here. A pair of members is compared in the methods that have both. The methods disagree on it if two put it in opposite orders, each by more than any stated margin, and it's otherwise too close to tell if one is within that margin. Signs are counted likewise. A percentage is null where the mean size is within the margin. Agreement between methods doesn't show that they're right.", "quantities": [{"quantity": "the film's energy over the compound's usual crystal, in meV per cation", "methods_and_checks": ["Single points, in VASP unless another code is named, on r²SCAN+rVV10 structures that the learned potential PET-MAD searched, at 0 K with static nuclei. One-shot HSE06 is HSE06's energy and levels on r²SCAN+rVV10's orbitals, without self-consistency. r²SCAN+rVV10's bare surface energies, as means over Wulff shapes, against 17 measured on oxides, nearly all by calorimetry on powders: 28% off on average (our mark is 25%), and 7 are too large in size; the changes between them are 79% off (mark 50%), and 37 of 49 go the right way. This missed our marks. The measurements disagree too: monoclinic ZrO2 has 3.45 J/m² by its heat of solution (Radha et al., 2009), and 1.93 by that of adsorbing water (Drazin and Castro, 2015). r²SCAN+rVV10's shifts of the outer atoms, against 18 from diffraction on TiO2, Al2O3, MgO and ZnO: 64% off on average (our mark is 40%), and 12 are too large in size; 16 of 18 have the right sign. This missed our marks. A search with twice the effort, from another seed, found a lower form, by over 0.02 J/m², in 0 of 40 bare films that keep their phase. The largest gain was 0.00 J/m², or 0% of their mean surface energy. The records give the forms so found, but a film with no such start may have missed as much."], "members": [{"member": "HfO2", "note": "It has left its phase, as it was cut.", "r²SCAN+rVV10": 665.0, "r²SCAN": 609.3, "PBEsol": 554.7, "LDA": 590.7, "one-shot HSE06": 572.0, "HSE06": 568.9}, {"member": "ZrO2", "note": "It has left its phase, as it was cut.", "r²SCAN+rVV10": 578.7, "r²SCAN": 530.0, "PBEsol": 483.6, "LDA": 514.3, "one-shot HSE06": 508.0, "HSE06": 505.8}], "agreement": {"margin": 3.0, "all methods": {"on_each_member's_sign": {"agree": 2, "disagree": 0}, "on_each_pair's_order": {"agree": 1, "disagree": 0}}, "r²SCAN against r²SCAN+rVV10": {"on_each_member's_sign": {"agree": 2, "disagree": 0}, "on_each_pair's_order": {"agree": 1, "disagree": 0}, "mean_difference": -52.2, "mean_absolute_difference_as_percent_of_the_mean_size": 8.4, "mean_absolute_difference_in_changes_between_members_as_percent_of_their_mean_size": 8.1}, "PBEsol against r²SCAN+rVV10": {"on_each_member's_sign": {"agree": 2, "disagree": 0}, "on_each_pair's_order": {"agree": 1, "disagree": 0}, "mean_difference": -103.0, "mean_absolute_difference_as_percent_of_the_mean_size": 16.5, "mean_absolute_difference_in_changes_between_members_as_percent_of_their_mean_size": 17.6}, "LDA against r²SCAN+rVV10": {"on_each_member's_sign": {"agree": 2, "disagree": 0}, "on_each_pair's_order": {"agree": 1, "disagree": 0}, "mean_difference": -69.4, "mean_absolute_difference_as_percent_of_the_mean_size": 11.2, "mean_absolute_difference_in_changes_between_members_as_percent_of_their_mean_size": 11.5}, "one-shot HSE06 against r²SCAN+rVV10": {"on_each_member's_sign": {"agree": 2, "disagree": 0}, "on_each_pair's_order": {"agree": 1, "disagree": 0}, "mean_difference": -81.9, "mean_absolute_difference_as_percent_of_the_mean_size": 13.2, "mean_absolute_difference_in_changes_between_members_as_percent_of_their_mean_size": 25.8}, "HSE06 against r²SCAN+rVV10": {"on_each_member's_sign": {"agree": 2, "disagree": 0}, "on_each_pair's_order": {"agree": 1, "disagree": 0}, "mean_difference": -84.5, "mean_absolute_difference_as_percent_of_the_mean_size": 13.6, "mean_absolute_difference_in_changes_between_members_as_percent_of_their_mean_size": 26.9}}}, {"quantity": "the film's gap, in eV", "methods_and_checks": ["Single points, in VASP unless another code is named, on r²SCAN+rVV10 structures that the learned potential PET-MAD searched, at 0 K with static nuclei. One-shot HSE06 is HSE06's energy and levels on r²SCAN+rVV10's orbitals, without self-consistency. The crystals' ionisation energies in HSE06, one-shot or self-consistent, against 9 from photoemission on oxides and GaN: 7% off on average (our mark is 10%), and 3 are too large in size; the changes between them are 71% off (mark 50%), and 24 of 27 go the right way. This missed our marks. A search with twice the effort, from another seed, found a lower form, by over 0.02 J/m², in 0 of 40 bare films that keep their phase. The largest gain was 0.00 J/m², or 0% of their mean surface energy. The records give the forms so found, but a film with no such start may have missed as much. One-shot gaps are wider than self-consistent ones by 10% in TiO2, 32% in CeO2, and within 5% of them in our other compounds that had both."], "members": [{"member": "HfO2", "note": "It has left its phase, as it was cut.", "r²SCAN+rVV10": 3.97, "one-shot HSE06": 5.13, "HSE06": 4.99}, {"member": "ZrO2", "note": "It has left its phase, as it was cut.", "r²SCAN+rVV10": 3.7, "one-shot HSE06": 4.87, "HSE06": 4.76}], "agreement": {"margin": 0.05, "all methods": {"on_each_member's_sign": {"agree": 2, "disagree": 0}, "on_each_pair's_order": {"agree": 1, "disagree": 0}}, "one-shot HSE06 against r²SCAN+rVV10": {"on_each_member's_sign": {"agree": 2, "disagree": 0}, "on_each_pair's_order": {"agree": 1, "disagree": 0}, "mean_difference": 1.16, "mean_absolute_difference_as_percent_of_the_mean_size": 30.4, "mean_absolute_difference_in_changes_between_members_as_percent_of_their_mean_size": 3.7}, "HSE06 against r²SCAN+rVV10": {"on_each_member's_sign": {"agree": 2, "disagree": 0}, "on_each_pair's_order": {"agree": 1, "disagree": 0}, "mean_difference": 1.04, "mean_absolute_difference_as_percent_of_the_mean_size": 27.1, "mean_absolute_difference_in_changes_between_members_as_percent_of_their_mean_size": 14.8}}}]}